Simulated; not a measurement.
{"material": "amorphous SiO₂/largely crystalline HfO₂ with an oxide layer of 75% B and 25% Hg", "family": "dipole layers between amorphous silica and largely crystalline hafnia", "design": {"dopant": "Hg", "codopant": "B", "share": 75}, "added_cations_1e14_per_cm2": {"B": 5.44, "Hg": 1.81}, "method": "Learned potentials made this structure. NEP89 quenched the two films, and PET-MAD relaxed them, and then, with every mass set to 25 u, melted the middle of the stack at 5000 K, held it at 3200 K for 4.5 ps, cooled it to 1400 K in 9 ps and then to 100 K, and relaxed it. r²SCAN at 500 eV (PAW, Γ point, dipole correction) then relaxed it for up to 12 steps, towards 0.12 eV/Å. Atoms tagged 0 stayed where the potentials put them, and those tagged 2 moved as one body. The undoped stacks' and crystalline oxides' values were calculated beforehand in the DFT code, with the same PAW files. A threshold shift is the vacuum step of a blank, which is the same stack with a layer of HfO₂, less this stack's.", "check_against_measurements": "This method missed its check: for six elements, differences between mean shifts were 0.32 V off, where 0.25 was allowed and predicting no change gives 0.44. That supports a large change's direction, and not its size. The other quantities are unchecked. No measured shift was compared for B. No measured shift was compared for Hg.", "limits": "There is no silicon channel, gate metal or fixed charge, and the layer was put at the interface by hand. The potentials have no explicit long-range electrostatics. PET-MAD's energies favour large dipoles more than r²SCAN's do, so it probably exaggerates differences between layers. The slab's free faces can set its gap. The melt's height is fixed by an assumed volume for each oxide, which the added thickness mostly repeats.", "note": "This is one small glass. Its step scatters from glass to glass by 0.6 to 1.2 V, depending on the layer, so only the mean of many is a prediction. A state's shares are as the DFT code divides it among the atoms, and another division would give other shares.", "zero_of_the_shifts": "The blank only adds HfO₂ to HfO₂, which should shift nothing, yet its vacuum step lies 0.26 ± 0.05 V from that of the stack with no layer, for an unknown cause. So the zero of these shifts is unsure by about that much, and those from the blank were mostly more negative than the measured ones.", "threshold_shift_of_all_cells_V": {"mean": -0.563, "standard_error": 0.1, "cells": 96, "mean_from_the_stack_with_no_layer": -0.303}, "left_out_of_the_mean_because": "the gap was under 0.2 eV", "r2SCAN": {"vacuum_step_hafnia_less_silica_eV": -1.116, "slab_gap_eV": 0.025, "highest_filled_state_shares": {"O": 0.96, "Si": 0.0, "Hf": 0.04, "Hg": 0.0, "B": 0.0}, "lowest_empty_state_shares": {"O": 0.76, "Si": 0.0, "Hf": 0.03, "Hg": 0.2, "B": 0.01}, "threshold_shift_V": -0.377, "largest_force_left_eV_per_angstrom": 0.082, "dopants": {"B": {"effective_coordination_number": 2.98, "oxygen_bond_angstrom": 1.369, "share_of_its_oxygens_on_Si": 0.11, "share_of_its_oxygens_on_Hf": 0.89}, "Hg": {"effective_coordination_number": 1.8, "oxygen_bond_angstrom": 2.21, "share_of_its_oxygens_on_Si": 0.4, "share_of_its_oxygens_on_Hf": 0.6}}, "Si_O_Si_bridges": 45, "oxygens_on_one_Si": 6, "O_O_bonds": 0}, "structure_from_the_learned_potentials": {"cell_angstrom": [10.5, 10.5, 29.0], "elements": "O Si Si O O Si Si O O Si O O Si O O O O O Si O O O O O O O O O Si O O Si O O O Si Si O O O Si O O O Si O O Si O O Si Si Si O Si O O O O Si O O Si Si Si O Si Si O O O O Hf Hf O Hf Hf O O O Hf Hf O O O O O O O O O O Hf O O O Hf Hf Hf O O O O O O Hf O Hf O O O O O O O O O Hf Hf Hf O O O Hf O O O Hf O O Hf Hf Hf O O Hf O O Hf O O Hf O Hf O O O Hg B B O O O B Hg O O B B B O O O", "tags": "1000101111101001001100001010101011101111000010000101110001101010001001101211121122121222121222211212211122211212112222212111111212112122221111221111111111111111111", "positions_angstrom": [[10.164, 0.119, 9.992], [2.773, 7.508, 6.191], [5.548, 6.995, 6.995], [3.584, 1.217, 7.936], [2.517, 0.955, 10.296], [3.217, 6.475, 8.701], [10.432, 5.158, 10.713], [2.933, 2.806, 12.144], [4.781, 10.169, 9.96], [5.952, 8.269, 12.989], [8.093, 2.288, 9.716], [2.497, 7.604, 7.79], [2.332, 1.31, 11.878], [8.548, 8.969, 6.033], [0.393, 4.509, 6.77], [10.291, 9.216, 12.198], [6.854, 7.806, 7.507], [10.115, 5.268, 9.132], [3.894, 0.936, 9.468], [4.398, 7.833, 12.537], [9.142, 8.653, 8.603], [6.147, 5.694, 6.233], [2.276, 0.732, 5.804], [8.913, 0.657, 7.57], [1.364, 4.426, 10.811], [10.33, 0.14, 5.426], [0.744, 1.254, 12.145], [8.212, 4.478, 7.477], [10.072, 0.241, 11.619], [4.796, 1.503, 5.654], [9.357, 4.289, 11.5], [2.027, 4.667, 6.723], [3.123, 6.934, 10.245], [8.721, 0.801, 12.22], [4.771, 2.208, 9.813], [0.05, 9.358, 9.024], [5.208, 3.713, 9.639], [3.052, 0.217, 12.775], [6.472, 9.161, 11.756], [1.984, 7.888, 12.355], [6.69, 4.342, 6.934], [7.545, 0.778, 5.31], [4.416, 7.71, 6.039], [2.776, 3.269, 6.314], [6.235, 10.359, 10.724], [5.593, 3.934, 8.076], [2.401, 5.958, 5.755], [9.656, 5.201, 7.585], [9.346, 6.672, 6.974], [6.312, 1.287, 11.488], [8.824, 0.057, 6.038], [2.838, 4.239, 11.426], [0.597, 8.021, 11.511], [0.917, 8.386, 9.959], [1.202, 10.078, 6.131], [2.55, 5.073, 8.211], [4.798, 6.534, 8.355], [10.403, 6.586, 11.461], [3.938, 4.498, 10.244], [6.364, 1.635, 6.067], [6.44, 3.909, 10.637], [6.475, 1.238, 7.649], [7.259, 2.562, 11.154], [3.366, 1.736, 6.42], [7.773, 1.135, 8.632], [0.888, 9.844, 7.721], [3.228, 6.967, 11.848], [8.456, 7.984, 7.299], [6.737, 3.186, 5.822], [3.136, 5.472, 12.437], [7.349, 10.357, 9.561], [1.851, 8.677, 5.538], [1.059, 8.752, 19.367], [4.617, 2.173, 23.264], [2.794, 9.639, 19.992], [5.652, 0.014, 15.996], [9.741, 5.985, 18.445], [2.866, 1.025, 23.689], [7.229, 6.86, 16.3], [6.884, 7.044, 13.26], [2.864, 10.091, 22.161], [6.369, 10.089, 22.16], [1.941, 4.8, 15.754], [4.616, 3.426, 21.683], [7.728, 3.161, 12.592], [6.369, 8.716, 23.63], [9.867, 8.715, 23.641], [8.127, 8.678, 21.678], [6.382, 9.761, 20.061], [2.864, 6.277, 23.69], [3.052, 7.273, 16.728], [4.617, 0.702, 21.874], [9.864, 4.835, 22.166], [8.116, 5.954, 21.87], [6.367, 1.024, 23.688], [4.776, 0.02, 17.982], [7.781, 9.428, 18.602], [4.616, 7.424, 23.261], [1.314, 3.385, 19.556], [1.108, 8.678, 21.678], [8.119, 3.428, 21.681], [1.475, 8.909, 17.457], [2.811, 4.672, 20.112], [2.609, 2.0, 19.14], [1.115, 0.705, 21.872], [2.863, 4.837, 22.168], [4.615, 5.951, 21.875], [4.648, 5.252, 19.368], [4.073, 7.094, 19.442], [6.368, 3.466, 23.636], [4.907, 5.76, 14.743], [8.118, 0.705, 21.869], [1.838, 8.468, 15.116], [8.398, 4.238, 17.921], [1.115, 3.426, 21.685], [2.862, 8.717, 23.629], [6.366, 6.276, 23.688], [8.118, 2.172, 23.263], [6.366, 4.838, 22.165], [4.403, 2.034, 18.281], [4.617, 8.676, 21.678], [6.524, 4.865, 20.062], [0.843, 6.861, 19.256], [3.299, 9.303, 14.101], [5.465, 5.942, 17.528], [8.902, 7.789, 18.612], [6.589, 3.726, 15.302], [8.118, 7.424, 23.261], [9.786, 4.684, 20.064], [9.862, 3.464, 23.639], [6.908, 5.667, 14.74], [3.747, 5.485, 16.261], [1.113, 7.425, 23.262], [3.956, 4.073, 17.799], [9.863, 6.272, 23.69], [9.866, 10.086, 22.163], [9.866, 1.021, 23.69], [1.114, 5.952, 21.874], [4.633, 8.957, 19.431], [8.264, 1.072, 18.919], [7.43, 10.052, 16.792], [7.853, 3.255, 19.548], [2.866, 3.466, 23.64], [1.115, 2.171, 23.267], [10.435, 5.911, 16.546], [6.006, 2.502, 19.246], [9.945, 10.148, 19.762], [8.905, 1.544, 14.197], [6.316, 6.993, 17.3], [9.519, 0.961, 19.438], [6.163, 8.124, 18.07], [6.496, 1.375, 14.692], [0.834, 4.201, 17.798], [8.589, 4.248, 12.653], [9.024, 2.955, 16.324], [8.603, 5.029, 13.718], [10.136, 2.121, 19.685], [2.076, 8.211, 16.441], [6.1, 2.49, 15.394], [0.92, 4.978, 16.622], [5.195, 2.077, 16.382], [5.475, 9.126, 14.304], [3.681, 10.417, 15.558]]}, "structure_after_r2SCAN": {"cell_angstrom": [10.5, 10.5, 29.0], "elements": "O Si Si O O Si Si O O Si O O Si O O O O O Si O O O O O O O O O Si O O Si O O O Si Si O O O Si O O O Si O O Si O O Si Si Si O Si O O O O Si O O Si Si Si O Si Si O O O O Hf Hf O Hf Hf O O O Hf Hf O O O O O O O O O O Hf O O O Hf Hf Hf O O O O O O Hf O Hf O O O O O O O O O Hf Hf Hf O O O Hf O O O Hf O O Hf Hf Hf O O Hf O O Hf O O Hf O Hf O O O Hg B B O O O B Hg O O B B B O O O", "tags": "1000101111101001001100001010101011101111000010000101110001101010001001101211121122121222121222211212211122211212112222212111111212112122221111221111111111111111111", "positions_angstrom": [[10.199, 0.114, 10.004], [2.773, 7.508, 6.191], [5.548, 6.995, 6.995], [3.584, 1.217, 7.936], [2.562, 0.947, 10.308], [3.217, 6.475, 8.701], [10.479, 5.118, 10.692], [2.954, 2.78, 12.172], [4.802, 10.142, 9.961], [6.048, 8.185, 12.981], [8.092, 2.28, 9.724], [2.497, 7.604, 7.79], [2.39, 1.274, 11.891], [8.548, 8.969, 6.033], [0.393, 4.509, 6.77], [10.337, 9.158, 12.195], [6.854, 7.806, 7.507], [10.115, 5.268, 9.132], [3.928, 0.918, 9.458], [4.478, 7.721, 12.599], [9.142, 8.653, 8.603], [6.147, 5.694, 6.233], [2.276, 0.732, 5.804], [8.913, 0.657, 7.57], [1.391, 4.353, 10.775], [10.33, 0.14, 5.426], [0.808, 1.177, 12.186], [8.212, 4.478, 7.477], [10.137, 0.185, 11.628], [4.796, 1.503, 5.654], [9.392, 4.242, 11.459], [2.027, 4.667, 6.723], [3.151, 6.907, 10.256], [8.777, 0.718, 12.238], [4.843, 2.165, 9.803], [0.05, 9.358, 9.024], [5.223, 3.69, 9.636], [3.158, 0.191, 12.775], [6.495, 9.093, 11.733], [2.066, 7.909, 12.343], [6.69, 4.342, 6.934], [7.545, 0.778, 5.31], [4.416, 7.71, 6.039], [2.776, 3.269, 6.314], [6.258, 10.32, 10.719], [5.593, 3.934, 8.076], [2.401, 5.958, 5.755], [9.656, 5.201, 7.585], [9.346, 6.672, 6.974], [6.353, 1.237, 11.515], [8.824, 0.057, 6.038], [2.851, 4.199, 11.425], [0.666, 7.985, 11.496], [0.93, 8.368, 9.942], [1.202, 10.078, 6.131], [2.55, 5.073, 8.211], [4.798, 6.534, 8.355], [10.513, 6.527, 11.476], [3.946, 4.45, 10.247], [6.364, 1.635, 6.067], [6.437, 3.896, 10.665], [6.475, 1.238, 7.649], [7.251, 2.544, 11.149], [3.366, 1.736, 6.42], [7.773, 1.135, 8.632], [0.888, 9.844, 7.721], [3.273, 6.929, 11.855], [8.456, 7.984, 7.299], [6.737, 3.186, 5.822], [3.117, 5.44, 12.443], [7.368, 10.347, 9.558], [1.851, 8.677, 5.538], [1.334, 8.658, 19.421], [4.909, 2.086, 23.291], [3.077, 9.553, 20.025], [5.798, -0.09, 16.014], [10.039, 5.938, 18.476], [3.158, 0.937, 23.715], [7.474, 6.784, 16.277], [7.008, 6.973, 13.265], [3.156, 10.003, 22.187], [6.661, 10.002, 22.186], [2.23, 4.719, 15.812], [4.908, 3.339, 21.709], [7.786, 3.106, 12.586], [6.661, 8.629, 23.656], [10.159, 8.628, 23.667], [8.42, 8.591, 21.704], [6.676, 9.694, 20.068], [3.156, 6.19, 23.716], [3.395, 7.247, 16.569], [4.909, 0.614, 21.9], [10.156, 4.748, 22.192], [8.408, 5.866, 21.896], [6.66, 0.937, 23.714], [4.998, -0.07, 17.996], [8.059, 9.375, 18.601], [4.908, 7.336, 23.288], [1.578, 3.313, 19.592], [1.4, 8.59, 21.704], [8.411, 3.341, 21.707], [1.825, 8.794, 17.522], [3.107, 4.583, 20.131], [2.862, 1.922, 19.169], [1.408, 0.617, 21.898], [3.155, 4.75, 22.194], [4.907, 5.864, 21.901], [4.939, 5.175, 19.397], [4.359, 7.02, 19.437], [6.66, 3.378, 23.662], [5.16, 5.481, 14.718], [8.41, 0.617, 21.896], [1.985, 8.445, 15.147], [8.691, 4.201, 17.958], [1.407, 3.339, 21.712], [3.154, 8.629, 23.656], [6.658, 6.188, 23.714], [8.41, 2.084, 23.289], [6.658, 4.75, 22.191], [4.67, 1.965, 18.332], [4.909, 8.589, 21.704], [6.822, 4.783, 20.082], [1.155, 6.761, 19.282], [3.435, 9.272, 14.08], [5.727, 5.869, 17.535], [9.249, 7.771, 18.614], [6.896, 3.627, 15.439], [8.41, 7.336, 23.287], [10.062, 4.62, 20.088], [10.154, 3.376, 23.665], [7.15, 5.586, 14.723], [4.044, 5.375, 16.279], [1.405, 7.337, 23.288], [4.237, 3.982, 17.836], [10.155, 6.185, 23.716], [10.159, 9.998, 22.189], [10.158, 0.933, 23.717], [1.406, 5.865, 21.9], [4.912, 8.89, 19.469], [8.568, 0.988, 18.892], [7.622, 10.005, 16.792], [8.178, 3.186, 19.582], [3.158, 3.379, 23.667], [1.407, 2.083, 23.294], [10.724, 5.842, 16.569], [6.302, 2.432, 19.264], [10.237, 10.093, 19.816], [8.946, 1.406, 14.211], [6.581, 6.921, 17.297], [9.8, 0.886, 19.475], [6.458, 8.05, 18.076], [6.674, 1.304, 14.727], [1.091, 4.112, 17.824], [8.696, 4.148, 12.632], [9.214, 2.938, 16.315], [8.799, 4.89, 13.736], [10.384, 2.062, 19.743], [2.352, 8.16, 16.439], [6.331, 2.411, 15.473], [1.194, 4.893, 16.664], [5.391, 1.996, 16.415], [5.615, 9.046, 14.312], [3.842, 10.386, 15.541]]}, "run_times": ["melt and quench of 2 cells with the learned potential PET-MAD, 64 runs (163 atoms): 2,008 to 6,392 s each on 4 vCPUs (AMD EPYC, Intel Xeon).", "r²SCAN relaxation, 120 runs (163 atoms): 135 to 1,587 s each on 16 vCPUs (AMD EPYC, Intel Xeon).", "HSE06 single point, 3 runs (163 atoms): 745 to 1,022 s each on 16 vCPUs (Intel Xeon)."]}